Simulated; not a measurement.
{"formula": "Ti5PdZn4", "space_group": "Pmmm", "property": "magnetic moments under pressure", "method": {"name": "r²SCAN, from cells of slightly less and more volume with the shape and atoms relaxed, at 0 K", "program": "dft", "known_error": "In our tests of r²SCAN on three strongly magnetic metals, the net moment's fall with pressure was within 12% of the measured one in two of them, but three times too small in YFe₂, and in 29 crystals whose d ln m/d ln V was 1 or more, another meta-GGA found no magnetic order in half, and typically differed by a factor of two in the rest."}, "notes": ["The remaining notes are on the crystal's structure and ground state.", "r²SCAN can give a metal moments that are too large, or that the real one lacks, and can choose the wrong order."], "caution": "The crystal's structure or ground state is in some doubt; see the notes after the results.", "structure": {"cell": {"a": 2.811, "b": 3.889, "c": 14.074}, "sites": [["Ti", "1a", 0, 0, 0], ["Ti", "2q", 0, 0, 0.2005], ["Ti", "2q", 0, 0, 0.3992], ["Pd", "1h", 0.5, 0.5, 0.5], ["Zn", "2t", 0.5, 0.5, 0.0996], ["Zn", "2t", 0.5, 0.5, 0.2999]], "relaxed_in": "r²SCAN", "starting_structure": "a calculated one from the Alexandria database"}, "values": {"log_moment_slope_with_log_volume": 1.0, "hydrostatic_bulk_modulus_GPa": 122}, "ground_state": {"method": "r²SCAN", "program": "dft", "energy_above_hull_meV_per_atom": 16, "magnetic_order": "antiferromagnetic", "kind_of_order_is_decided_in_this_method": false}, "notes_on_the_results": {"notes": ["With 2% less and more volume (steps of 0.02 in ln V), and the shape and atoms relaxed, in the same magnetic order, the pressure changes by +2.56 and −2.34 GPa, which is a bulk modulus of 122 GPa. Each 1% of volume changes a by 0.36%, b by 0.29% and c by 0.36%.", "The integral of the spin density's size, which is 0.48 μB per atom, changes by −1.96% when squeezed and by +2.04% when stretched, so d ln m/d ln V is 1.00.", "The remaining notes are on the crystal's structure and ground state.", "The crystal's relaxation began in space group P4/mmm with 10 atoms in the primitive cell, and didn't keep that symmetry.", "The magnetic order is undecided, since the lowest states are too close to rank with confidence.", "Against the structure on which the magnetic orders were first compared, the lowest one's relaxation strains the crystal by up to 18.8%."]}, "run_times": {"this_property": ["r²SCAN relaxation in a fixed cell, 8 runs (20 atoms, 280 k-points, spin-polarised): from 48 s to 1.7 min (both of those: 3 steps) on 16 vCPUs, summing to 9.2 min."]}}